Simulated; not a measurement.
{"formula": "Nd2CuO4", "space_group": "I4/mmm", "property": "the electronic and static permittivities, Born charges and optical vibrations at Γ", "method": {"name": "the dielectric response, starting from the crystal as relaxed in r²SCAN+rVV10", "program": "our DFT code", "run_in": "r²SCAN+rVV10, with HSE06's ε∞", "as_run": ["Our DFT code calculated the vibrations at Γ and the Born charges in r²SCAN+rVV10, from the forces and the Berry phases with atoms moved, for the relaxed crystal, in its magnetic order and averaged over that order's domains. Perturbation theory here doesn't take that functional with spin, so the electronic permittivity is HSE06's, on the same structure. In our tests HSE06's electronic permittivity was 5% below the measured one in MnO, and 7 to 25% below PBEsol+U's in four oxides."], "by_quantity": ["birefringence: HSE06, on the structure from r²SCAN+rVV10, of the electrons alone, at long wavelengths; in size", "electronic permittivity: HSE06, on the structure from r²SCAN+rVV10", "refractive index: HSE06, on the structure from r²SCAN+rVV10, of the electrons alone, at long wavelengths"], "in_general": "Perturbation theory gives the electronic permittivity and, except in most magnets, the Born charges. Where it can't take the ground state's functional, another stands in. Harmonic vibrations give the ions' part. Against measurements, r²SCAN's electronic permittivity was typically 5% off (HSE06's 2%), at worst 31% high or 66% low, and the top frequency 3%. Across 120 crystals, r²SCAN's static permittivity was typically 4% off below 20, and 21% above. Our DFT code gives the electrons' response and force constants. A repeat uses VASP. Our own scripts take slopes where runs give only forces or Berry phases, impose symmetry and sum rules, find the modes, and apply Gonze and Lee's formulas.", "caveats": ["Our PAW files hold the 4f electrons of Nd in the core, as those of a trivalent ion, so its 4f moments and levels are left out unless a method treats that shell by name."]}, "notes": ["Our DFT code calculated the vibrations at Γ and the Born charges in r²SCAN+rVV10, from the forces and the Berry phases with atoms moved, for the relaxed crystal, in its magnetic order and averaged over that order's domains. Perturbation theory here doesn't take that functional with spin, so the electronic permittivity is HSE06's, on the same structure. In our tests HSE06's electronic permittivity was 5% below the measured one in MnO, and 7 to 25% below PBEsol+U's in four oxides."], "values": {"electronic_permittivity": "4.72 (in HSE06, on the structure from r²SCAN+rVV10)", "static_permittivity": 15.5, "refractive_index": "2.173 (in HSE06, on the structure from r²SCAN+rVV10)", "birefringence": "0.265 (in HSE06, on the structure from r²SCAN+rVV10)", "lowest_optical_vibration_at_Γ_in_cm⁻¹": "125 (in r²SCAN+rVV10)", "highest_vibration_at_Γ_without_the_longitudinal_shift_in_cm⁻¹": "520 (in r²SCAN+rVV10)", "highest_vibration_at_Γ_with_the_longitudinal_shift_in_cm⁻¹": 630}, "structure": {"cell": {"a": 3.938, "c": 12.207}, "sites": [["Nd", "4e", 0, 0, 0.3514], ["Cu", "2a", 0, 0, 0], ["O", "4c", 0, 0.5, 0], ["O", "4d", 0, 0.5, 0.25]], "relaxed_in": "r²SCAN+rVV10", "starting_structure": "a measured one from the Crystallography Open Database"}, "notes_on_the_results": {"notes": ["Electronic permittivity ε∞, with the ions held: 5.10 in the plane of a and b and 3.97 along c, with a mean of 4.72. Well below the gap and above the vibrations, the mean gives a refractive index of 2.173, and the birefringence is 0.265, with the lower index for a field along c.", "Born charges in e, as means over directions: Nd +4.00, Cu +2.02 (principal values +0.54, +2.76 and +2.76), O1 −2.38 (principal values −3.21, −2.07 and −1.87), O2 −2.63 (principal values −2.80, −2.80 and −2.30).", "Static permittivity, with the ions free and the cell held: 17.1 in the plane of a and b and 12.4 along c, with a mean of 15.5. Of the 10.8 that the ions add to the mean, 4.12 comes from the vibration at 299 cm⁻¹ (kinetic energy 82% O and 16% Cu), 2.26 from that at 280 cm⁻¹ (85% O) and 1.87 from that at 128 cm⁻¹ (54% Cu, 24% O and 22% Nd). The polar vibrations' mean frequency, weighted by what each adds and taken over inverse squares, is 220 cm⁻¹.", "Optical vibrations at Γ, without the longitudinal shift, in cm⁻¹: 125 (×2), 128* (×2), 137*, 233, 280*, 283, 299* (×2), 353, 372* (×2), 498* (×2), 516*, 520 (×2). Those marked * are infrared-active. The lowest one's kinetic energy is 99% Nd, and the highest one's 99% O. With the field that a long polar wave brings, the highest frequency in any direction is 630 cm⁻¹, and that vibration's kinetic energy is 85% O.", "For comparison, the crystal was relaxed again and calculated wholly in PBEsol, with a U of 7 eV on Cu, without dispersion forces. Its volume there is 0.4% smaller. That gives a mean electronic permittivity of 6.93 and a static one of 19.1, with the lowest vibration at 122 cm⁻¹."]}, "run_times": {"this_calculation": ["Our DFT code, r²SCAN+rVV10 finite-difference Γ-point phonons with their ground state (14 atoms, 128 k-points, spin-polarised): 15 min on 16 vCPUs (AMD EPYC).", "Our DFT code, r²SCAN+rVV10 single point with Berry-phase polarisation, 10 runs (14 atoms, 7×7×7 k-mesh, spin-polarised): 49 s to 4.2 min each on 16 vCPUs, summing to 22 min.", "Our DFT code, HSE06 single point (14 atoms, 48 k-points, spin-polarised): 2.0 min on 16 vCPUs (AMD EPYC).", "Our DFT code, HSE06 DFPT permittivity and Born charges with their ground state (14 atoms, 48 k-points, spin-polarised): 9.8 min on 32 vCPUs (AMD EPYC).", "Our DFT code, PBEsol+U single point, 6 runs (14 atoms, spin-polarised): from 12 s (48 k-points) to 48 s (256 k-points) on 4 vCPUs (AMD EPYC), summing to 2.3 min.", "Our DFT code, PBEsol+U search for the lowest filling of the orbitals, 2 runs (14 atoms, 3×3×3 k-mesh, spin-polarised, light settings): 9 to 14 s each on 4 vCPUs (AMD EPYC).", "Our DFT code, PBEsol+U relaxation (14 atoms, 120 k-points, spin-polarised, 6 steps): 28 s on 16 vCPUs (Intel Xeon).", "Our DFT code, PBEsol+U single point with band energies, 3 runs (14 atoms, 200 k-points, spin-polarised): from 6 s (bands at 44 k-points) to 8 s (bands at 128 k-points) on 16 vCPUs (AMD EPYC), summing to 21 s.", "Our DFT code, PBEsol+U DFPT Γ-point phonons, permittivity and Born charges with their ground state (14 atoms, 200 k-points, 800-point k-mesh for the field's response in a reduced basis, spin-polarised): 12 min on 16 vCPUs (AMD EPYC).", "Together these used 19 vCPU-hours."]}}